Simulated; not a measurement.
{"formula": "Ba2PdUO6", "space_group": "C2/m", "property": "effective masses", "method": {"name": "r²SCAN without spin–orbit coupling or phonons, as the bare bands' conductivity masses, averaged over each edge's carriers at 300 K", "program": "The DFT code and BoltzTraP2 26.3.1"}, "notes": ["A carrier's mass is the harmonic mean over directions.", "The distance to the next band is the least at one k-point, among the states within 0.1 eV of the edge.", "A density-of-states mass gives the effective density of states at 300 K, and can lie under the conductivity mass where a band isn't parabolic.", "Values are capped at 50 mₑ. A heavier mass is only rough, and the interpolation's noise can make it far too light.", "In reality an actinide's 5f bands are much changed by spin–orbit coupling and by correlation, which are left out, so the figures for any edge that is made of them are only a rough guide.", "Coordinates of k are in the reciprocal axes of the conventional cell.", "The remaining notes are on the crystal's structure and ground state.", "Where empty 5f levels set the gap, that in r²SCAN can be far narrower than a hybrid functional's, and we haven't tested it against measurement.", "With spin–orbit coupling a gap in r²SCAN is usually too narrow, so it needn't be nearer the real one than the gap without."], "caution": "Some of these results are doubtful; see the notes after them.", "values": {"electron_mass_mₑ": "over 50", "electron_masses_by_direction_mₑ": {"at 5° from c": "over 50", "along b": "over 50", "at 5° from the normal to the bc plane": "over 50"}, "electron_density_of_states_mass_mₑ": 40, "effective_density_of_conduction_states_at_300_K_per_cm3": 6.3e+21, "conduction_bottom_at": "zone-boundary point k = (0.5, 0.5, −0.5)", "distance_to_the_next_conduction_band_eV": 0.03, "hole_mass_mₑ": 2.0, "hole_masses_by_direction_mₑ": {"at 4° from c": 1.4, "along b": 2.1, "at 4° from the normal to the bc plane": 3.1}, "hole_density_of_states_mass_mₑ": 3.7, "effective_density_of_valence_states_at_300_K_per_cm3": 1.8e+20, "valence_top_at": "zone-boundary point k = (1, 0, −0.5)", "distance_to_the_next_valence_band_eV": 0.12}, "structure": {"cell": {"a": 11.361, "b": 5.724, "c": 5.703, "beta": 119.07}, "sites": [["Ba", "4i", 0.2472, 0, 0.7254], ["Pd", "2a", 0, 0, 0], ["U", "2d", 0, 0.5, 0.5], ["O", "4i", 0.3046, 0, 0.2314], ["O", "8j", 0.0479, 0.2431, 0.29]], "relaxed_in": "r²SCAN", "starting_structure": "a calculated one from the Alexandria database"}, "ground_state": {"method": "r²SCAN", "program": "dft", "energy_above_hull_meV_per_atom": 34, "magnetic_order": "none"}, "notes_on_the_results": {"notes": ["Electrons, whose edge lies at the zone-boundary point k = (0.5, 0.5, −0.5): 86 mₑ at 5° from c, 95 along b and 270 at 5° from the normal to the bc plane, with a harmonic mean of 120. Their density-of-states mass, with all bands and valleys, is 39.9 mₑ. At the edge's own wavevector, the next band lies 0.66 eV higher. Among the states within 0.1 eV of the edge, that vertical distance falls to about 0.03 eV.", "HSE06 puts the conduction bottom at zone-boundary point k = (1, 0, −0.5), so the electrons' masses may differ from these.", "The gap of these bands, 1.38 eV, is well under HSE06's with spin–orbit coupling, 2.73, so their edges may be other states than the real ones, or have other shapes."], "on_the_method": {"known_error": "We have no test on bands as narrow as its electrons', whose masses depend strongly on the functional, and whose real carriers often hop as small polarons."}}, "run_times": {"this_property": ["r²SCAN single point with band energies (10 atoms, 60 k-points, bands at 88 k-points): 19 s on 4 vCPUs (Intel Xeon).", "r²SCAN single point with band energies, 4 runs (10 atoms, 60 k-points): from 4 s (bands at 291 k-points) to 7 s (bands at 320 k-points) on 16 vCPUs (AMD EPYC), summing to 22 s.", "BoltzTraP2, band interpolation and Boltzmann transport (10 atoms, 5 bands, 606 irreducible k-points): 10 s on 4 vCPUs (AMD EPYC).", "Together these used 7.8 vCPU-minutes."]}}